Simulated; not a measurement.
{"formula": "FePO4", "space_group": "P2_1/c", "property": "effective masses", "method": {"name": "r²SCAN+U without spin–orbit coupling or phonons, as the bare bands' conductivity masses, averaged over each edge's carriers at 300 K", "program": "The DFT code and BoltzTraP2 26.3.1"}, "notes": ["A carrier's mass is the harmonic mean over directions.", "The distance to the next band is the least at one k-point, among the states within 0.1 eV of the edge.", "The moments are held in their order, which a real crystal may have lost at 300 K. Another order, even of nearly the same energy, can halve or double a heavy mass.", "Values are capped at 50 mₑ. A heavier mass is only rough, and the interpolation's noise can make it far too light.", "These masses can depend strongly on the U, and with the same U two codes differed by a quarter in one of our tests. Real carriers in such a crystal may hop as small polarons, which are left out.", "The remaining notes are on the crystal's structure and ground state.", "A real form can lie above another if it is made at high pressure or temperature. DFT can also misrank two forms, as r²SCAN puts rutile above anatase, and hcp Co above bcc.", "In our tests on oxides, the gap in r²SCAN with a U missed measured ones by 0.5 eV on average, and was about as often too wide as too narrow.", "r²SCAN+U can choose the wrong magnetic order, or give one to a crystal that really has none."], "caution": "Some of these results are doubtful; see the notes after them.", "structure": {"cell": {"a": 5.546, "b": 7.476, "c": 9.274, "beta": 120.07}, "sites": [["Fe", "4e", 0.1715, 0.1919, 0.0603], ["P", "4e", 0.1852, 0.5435, 0.2715], ["O", "4e", 0.0138, 0.1395, 0.3891], ["O", "4e", 0.0462, 0.5253, 0.3829], ["O", "4e", 0.2455, 0.145, 0.737], ["O", "4e", 0.4527, 0.6505, 0.3716]], "relaxed_in": "r²SCAN+U (U = 2.5 eV on Fe)", "starting_structure": "a measured one from the Crystallography Open Database"}, "values": {"electron_mass_mₑ": "over 50", "electron_masses_by_direction_mₑ": {"along b": 39, "at 2° from c": 47, "at 2° from the normal to the bc plane": "over 50"}, "electron_density_of_states_mass_mₑ": 24, "effective_density_of_conduction_states_at_300_K_per_cm3": 2.9e+21, "distance_to_the_next_conduction_band_of_its_spin_eV": 0.0, "hole_mass_mₑ": 9.3, "hole_masses_by_direction_mₑ": {"along b": 5.6, "at 24° from the normal to the bc plane": 11, "at 2° from [10−1]": 19}, "hole_density_of_states_mass_mₑ": 12, "effective_density_of_valence_states_at_300_K_per_cm3": 1.1e+21, "distance_to_the_next_valence_band_of_its_spin_eV": 0.0}, "ground_state": {"method": "r²SCAN+U", "program": "dft", "energy_above_hull_meV_per_atom": 11, "magnetic_order": "antiferromagnetic"}, "notes_on_the_results": {"notes": ["Electrons: 38.8 mₑ along b, 47.4 at 2° from c and 270 at 2° from the normal to the bc plane, with a harmonic mean of 59. Their density-of-states mass, with all bands and valleys, is 23.7 mₑ. At the edge's own wavevector, the next band of its spin lies 0.03 eV higher. Among the states within 0.1 eV of the edge, that vertical distance falls to zero.", "The magnetic cell is twice as large as the crystal's primitive cell. That folds the bands, so the next band can be the same one, brought from another wavevector.", "The remaining notes are on the crystal's structure and ground state.", "The crystal lies 11 meV per atom above another structure of this formula, one from the Materials Project in space group P-1."], "on_the_method": {"known_error": "We have no test on magnets or on bands as narrow as its electrons' and holes', whose masses depend strongly on the functional and the U, and whose real carriers often hop as small polarons."}}, "run_times": {"this_property": ["r²SCAN+U single point with band energies, 8 runs (48 atoms, 64 k-points, spin-polarised): from 39 s (bands at 2 k-points) to 3.5 min (bands at 160 k-points) on 16 vCPUs (AMD EPYC), summing to 18 min.", "BoltzTraP2, band interpolation and Boltzmann transport (48 atoms, 54 bands, 188 irreducible k-points): 15 s on 4 vCPUs (AMD EPYC).", "Together these used 4.8 vCPU-hours."]}}